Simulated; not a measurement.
{"formula": "AlTi4N3", "space_group": "P6_3/mmc", "property": "the elastic constants, and the bulk, shear and Young's moduli", "method": {"name": "small strains, starting from the crystal as relaxed in vdW-DF-cx", "program": "VASP 6.6.1", "run_in": "vdW-DF-cx", "as_run": ["VASP strained the relaxed crystal, in vdW-DF-cx."], "in_general": "The cell is strained slightly along each independent direction, its atoms are relaxed, and the elastic constants are read from the stresses, in the ground state's own method and magnetic order. The moduli are Hill's means for a dense polycrystal at 0 K. They say how a perfect crystal gives at first, and nothing of when it yields or breaks. Our DFT code, VASP or ABINIT gives the forces and stresses, and our own scripts fit the constants to them. Outside our DFT code they also relax the atoms, and they correct VASP's stress for its cutoff."}, "notes": ["VASP strained the relaxed crystal, in vdW-DF-cx."], "values": {"bulk_modulus_in_GPa": 210, "shear_modulus_in_GPa": 160, "Young's_modulus_in_GPa": 382}, "structure": {"cell": {"a": 2.968, "c": 23.322}, "sites": [["Al", "2c", "1/3", "2/3", 0.25], ["Ti", "4e", 0, 0, 0.1542], ["Ti", "4f", "1/3", "2/3", 0.0538], ["N", "2a", 0, 0, 0], ["N", "4f", "1/3", "2/3", 0.6054]], "relaxed_in": "vdW-DF-cx", "starting_structure": "a measured one from the Crystallography Open Database"}, "notes_on_the_results": {"notes": ["Elastic constants in GPa (atoms relaxed under strains of about 2%, x along a and y in the plane of a and b): C₁₁ = 427, C₁₂ = 108, C₁₃ = 110, C₃₃ = 382, C₄₄ = 168.", "A polycrystal, by Hill's mean: bulk modulus 210 GPa, shear modulus 160 GPa, Young's modulus 382 GPa, Poisson's ratio 0.20."]}, "run_times": {"this_calculation": ["The learned potential PET-OMat, finite-difference Hessian to precondition DFT's relaxation, 4 runs (16 atoms): 12 to 14 s each on 4 vCPUs (AMD EPYC), summing to 52 s.", "VASP, vdW-DF-cx relaxation in a fixed cell for the elastic constants, 4 runs (16 atoms, 1,083 k-points): from 9.8 min (3 steps) to 28 min (4 steps) on 32 vCPUs, summing to 74 min.", "Together these used 39 vCPU-hours."]}}